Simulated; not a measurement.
{"material": "amorphous SiO₂/largely crystalline HfO₂ with an oxide layer of 75% Ce and 25% Lu", "family": "dipole layers between amorphous silica and largely crystalline hafnia", "design": {"dopant": "Lu", "codopant": "Ce", "share": 75}, "added_cations_1e14_per_cm2": {"Ce": 5.44, "Lu": 1.81}, "method": "Learned potentials made this structure. NEP89 quenched the two films, and PET-MAD relaxed them, and then, with every mass set to 25 u, melted the middle of the stack at 5000 K, held it at 3200 K for 4.5 ps, cooled it to 1400 K in 9 ps and then to 100 K, and relaxed it. r²SCAN at 500 eV (PAW, Γ point, dipole correction) then relaxed it for up to 12 steps, towards 0.12 eV/Å. Atoms tagged 0 stayed where the potentials put them, and those tagged 2 moved as one body. The undoped stacks' and crystalline oxides' values were calculated beforehand in the DFT code, with the same PAW files. A threshold shift is the vacuum step of a blank, which is the same stack with a layer of HfO₂, less this stack's.", "check_against_measurements": "This method missed its check: for six elements, differences between mean shifts were 0.32 V off, where 0.25 was allowed and predicting no change gives 0.44. That supports a large change's direction, and not its size. The other quantities are unchecked. No measured shift was compared for Ce. No measured shift was compared for Lu.", "limits": "There is no silicon channel, gate metal or fixed charge, and the layer was put at the interface by hand. The potentials have no explicit long-range electrostatics. PET-MAD's energies favour large dipoles more than r²SCAN's do, so it probably exaggerates differences between layers. The slab's free faces can set its gap. The melt's height is fixed by an assumed volume for each oxide, which the added thickness mostly repeats.", "note": "This is one small glass. Its step scatters from glass to glass by 0.6 to 1.2 V, depending on the layer, so only the mean of many is a prediction. A state's shares are as the DFT code divides it among the atoms, and another division would give other shares.", "zero_of_the_shifts": "The blank only adds HfO₂ to HfO₂, which should shift nothing, yet its vacuum step lies 0.26 ± 0.05 V from that of the stack with no layer, for an unknown cause. So the zero of these shifts is unsure by about that much, and those from the blank were mostly more negative than the measured ones.", "threshold_shift_of_all_cells_V": {"mean": -0.427, "standard_error": 0.062, "cells": 127, "mean_from_the_stack_with_no_layer": -0.159}, "r2SCAN": {"vacuum_step_hafnia_less_silica_eV": -1.92, "slab_gap_eV": 1.38, "highest_filled_state_shares": {"O": 0.93, "Si": 0.03, "Hf": 0.0, "Ce": 0.03, "Lu": 0.01}, "lowest_empty_state_shares": {"O": 0.03, "Si": 0.0, "Hf": 0.0, "Ce": 0.97, "Lu": 0.0}, "threshold_shift_V": 0.525, "largest_force_left_eV_per_angstrom": 0.112, "dopants": {"Ce": {"effective_coordination_number": 4.63, "oxygen_bond_angstrom": 2.214, "share_of_its_oxygens_on_Si": 0.26, "share_of_its_oxygens_on_Hf": 0.67}, "Lu": {"effective_coordination_number": 4.85, "oxygen_bond_angstrom": 2.164, "share_of_its_oxygens_on_Si": 0.7, "share_of_its_oxygens_on_Hf": 0.3}}, "Si_O_Si_bridges": 43, "oxygens_on_one_Si": 10, "O_O_bonds": 0}, "structure_from_the_learned_potentials": {"cell_angstrom": [10.5, 10.5, 29.0], "elements": "O O Si O Si O O O O O Si Si O O O O O O O Si O O Si O O O O O Si O O O O Si O Si O Si O O Si O O O Si O O O Si O Si Si Si Si Si O O O O O O O O O Si Si Si Si O Si O Si O O O Hf O O O O O O O Hf Hf O O O O O Hf Hf O O O O O O Hf Hf O O Hf O Hf O O Hf Hf O Hf Hf O O Hf O Hf O O Hf O O O O O O Hf O Hf O O Hf O O O Hf O Hf Hf O O Hf Hf O Ce O O Ce O Ce O O Ce O Lu O O O O O O Lu O Ce Ce O O", "tags": "11101100100001111100010011001010101110101001101101000000001100000111111121221212111222211121221111211111122112211222122221212222112211121122211211111111111111111111111", "positions_angstrom": [[2.687, 3.972, 12.124], [10.187, 4.708, 9.265], [2.359, 0.485, 9.221], [2.556, 7.418, 8.497], [0.475, 1.676, 10.813], [8.688, 1.53, 13.326], [2.048, 0.667, 7.67], [3.734, 3.728, 5.736], [1.524, 9.622, 9.583], [0.396, 8.59, 7.452], [4.088, 7.032, 8.146], [5.14, 9.681, 6.617], [4.251, 5.845, 7.059], [3.677, 8.771, 10.994], [5.803, 10.294, 11.603], [8.056, 3.986, 12.423], [0.127, 7.341, 9.665], [0.692, 5.665, 11.503], [7.866, 5.01, 7.347], [4.957, 4.532, 6.421], [5.914, 10.472, 7.819], [8.202, 10.487, 9.057], [1.022, 4.642, 8.31], [4.654, 8.32, 7.357], [7.949, 1.937, 10.802], [6.642, 8.67, 9.932], [7.579, 8.41, 7.648], [7.849, 2.363, 8.087], [8.742, 2.529, 12.114], [9.134, 9.117, 5.575], [0.78, 0.746, 12.093], [1.551, 3.405, 7.398], [7.141, 4.252, 9.726], [1.189, 8.236, 8.8], [7.97, 8.955, 12.395], [10.07, 5.966, 10.347], [5.66, 7.654, 12.019], [7.139, 3.821, 8.167], [3.312, 6.288, 11.624], [9.204, 5.132, 5.204], [2.18, 5.139, 11.128], [6.347, 9.361, 5.542], [3.873, 10.435, 5.944], [2.195, 4.892, 9.485], [6.653, 8.891, 11.552], [7.524, 7.031, 5.461], [5.917, 5.184, 11.83], [1.922, 1.811, 10.073], [2.306, 0.413, 6.086], [3.925, 0.344, 9.609], [7.704, 5.474, 5.799], [7.001, 9.549, 8.642], [0.225, 5.644, 5.592], [2.143, 3.384, 5.856], [7.676, 8.526, 6.022], [5.615, 3.677, 7.638], [6.231, 4.824, 5.392], [2.024, 1.841, 5.353], [4.807, 6.744, 9.551], [10.096, 1.498, 9.451], [0.423, 7.21, 5.136], [0.58, 5.734, 7.186], [1.295, 9.807, 5.42], [1.266, 4.502, 5.027], [0.193, 8.676, 5.861], [4.417, 7.339, 11.017], [7.344, 4.91, 11.197], [8.491, 1.521, 9.336], [8.556, 6.028, 10.931], [5.601, 3.209, 15.107], [3.566, 0.714, 12.193], [4.269, 10.287, 11.107], [9.106, 6.869, 22.138], [2.838, 5.706, 14.929], [7.356, 9.622, 23.912], [5.609, 8.333, 23.532], [3.907, 0.284, 20.445], [2.11, 4.349, 21.948], [6.477, 8.118, 19.746], [3.86, 1.939, 23.971], [1.305, 6.522, 17.349], [7.156, 5.564, 20.241], [9.948, 9.485, 17.902], [9.112, 3.09, 23.536], [0.358, 0.505, 22.438], [5.614, 4.341, 21.951], [0.362, 1.939, 23.965], [6.575, 6.766, 17.371], [0.196, 0.325, 20.299], [5.535, 1.567, 18.75], [9.107, 8.334, 23.53], [9.034, 1.515, 19.574], [3.853, 9.623, 23.906], [7.357, 7.181, 23.959], [9.186, 4.376, 17.239], [6.935, 10.351, 15.429], [3.76, 5.847, 20.293], [2.311, 0.436, 14.677], [7.358, 5.75, 22.432], [6.482, 8.389, 16.234], [7.497, 0.213, 20.268], [10.484, 2.95, 19.598], [3.527, 2.506, 17.846], [1.752, 8.732, 16.352], [2.166, 9.963, 19.799], [3.855, 7.183, 23.958], [3.858, 4.378, 23.904], [1.752, 3.735, 20.036], [10.134, 7.892, 16.477], [0.354, 9.624, 23.902], [3.856, 5.752, 22.432], [5.592, 6.408, 19.005], [0.724, 5.535, 20.177], [7.362, 1.937, 23.973], [3.858, 0.505, 22.444], [0.36, 4.38, 23.9], [5.617, 9.884, 19.69], [5.612, 9.592, 21.954], [2.109, 6.872, 22.134], [5.612, 3.087, 23.539], [2.111, 1.619, 22.15], [10.206, 9.703, 15.241], [5.608, 6.866, 22.142], [4.812, 8.024, 15.262], [2.105, 9.595, 21.948], [9.11, 4.344, 21.948], [2.111, 3.091, 23.534], [5.611, 1.616, 22.157], [6.7, 1.166, 16.914], [7.722, 2.969, 19.915], [9.109, 1.62, 22.152], [7.36, 0.502, 22.445], [10.217, 3.534, 14.856], [8.3, 8.009, 15.548], [3.592, 2.862, 19.962], [2.107, 8.335, 23.528], [2.15, 2.603, 16.25], [3.165, 7.322, 16.038], [0.357, 5.754, 22.426], [7.362, 4.378, 23.907], [9.102, 9.595, 21.952], [5.702, 3.234, 20.004], [2.329, 6.814, 19.167], [0.358, 7.184, 23.954], [1.086, 0.364, 16.301], [2.331, 4.203, 18.208], [10.13, 6.106, 15.376], [8.485, 4.582, 15.11], [9.271, 7.032, 18.35], [9.263, 8.654, 19.679], [4.535, 2.959, 13.907], [5.387, 4.345, 18.508], [9.002, 4.909, 19.216], [10.262, 2.939, 11.58], [8.52, 10.088, 14.036], [0.99, 8.249, 19.789], [3.516, 8.556, 19.351], [7.124, 2.632, 15.395], [6.01, 9.788, 17.686], [8.499, 1.355, 17.71], [5.926, 4.797, 14.948], [4.413, 5.031, 13.291], [2.424, 0.817, 18.23], [2.339, 1.9, 13.245], [1.152, 4.607, 16.131], [3.887, 6.668, 17.747], [4.95, 2.391, 16.398]]}, "structure_after_r2SCAN": {"cell_angstrom": [10.5, 10.5, 29.0], "elements": "O O Si O Si O O O O O Si Si O O O O O O O Si O O Si O O O O O Si O O O O Si O Si O Si O O Si O O O Si O O O Si O Si Si Si Si Si O O O O O O O O O Si Si Si Si O Si O Si O O O Hf O O O O O O O Hf Hf O O O O O Hf Hf O O O O O O Hf Hf O O Hf O Hf O O Hf Hf O Hf Hf O O Hf O Hf O O Hf O O O O O O Hf O Hf O O Hf O O O Hf O Hf Hf O O Hf Hf O Ce O O Ce O Ce O O Ce O Lu O O O O O O Lu O Ce Ce O O", "tags": "11101100100001111100010011001010101110101001101101000000001100000111111121221212111222211121221111211111122112211222122221212222112211121122211211111111111111111111111", "positions_angstrom": [[2.63, 3.93, 12.117], [10.178, 4.694, 9.261], [2.386, 0.464, 9.214], [2.556, 7.418, 8.497], [0.481, 1.633, 10.753], [8.692, 1.439, 13.293], [2.048, 0.667, 7.67], [3.734, 3.728, 5.736], [1.533, 9.617, 9.583], [0.396, 8.59, 7.452], [4.088, 7.032, 8.146], [5.14, 9.681, 6.617], [4.251, 5.845, 7.059], [3.623, 8.751, 11.068], [5.791, 10.21, 11.66], [8.077, 3.927, 12.417], [0.134, 7.327, 9.67], [0.652, 5.633, 11.51], [7.866, 5.01, 7.347], [4.957, 4.532, 6.421], [5.914, 10.472, 7.819], [8.201, 10.47, 9.088], [1.022, 4.642, 8.31], [4.654, 8.32, 7.357], [7.971, 1.923, 10.788], [6.583, 8.652, 9.9], [7.579, 8.41, 7.648], [7.849, 2.363, 8.087], [8.772, 2.472, 12.104], [9.134, 9.117, 5.575], [0.766, 0.654, 11.998], [1.551, 3.405, 7.398], [7.116, 4.235, 9.732], [1.189, 8.236, 8.8], [7.962, 8.814, 12.315], [10.049, 5.955, 10.337], [5.622, 7.58, 11.996], [7.139, 3.821, 8.167], [3.262, 6.249, 11.62], [9.204, 5.132, 5.204], [2.132, 5.098, 11.125], [6.347, 9.361, 5.542], [3.873, 10.435, 5.944], [2.182, 4.88, 9.49], [6.617, 8.801, 11.513], [7.524, 7.031, 5.461], [5.931, 5.104, 11.904], [1.938, 1.799, 10.048], [2.306, 0.413, 6.086], [3.942, 0.294, 9.637], [7.704, 5.474, 5.799], [7.001, 9.549, 8.642], [0.225, 5.644, 5.592], [2.143, 3.384, 5.856], [7.676, 8.526, 6.022], [5.615, 3.677, 7.638], [6.231, 4.824, 5.392], [2.024, 1.841, 5.353], [4.775, 6.731, 9.565], [10.102, 1.505, 9.396], [0.423, 7.21, 5.136], [0.58, 5.734, 7.186], [1.295, 9.807, 5.42], [1.266, 4.502, 5.027], [0.193, 8.676, 5.861], [4.351, 7.317, 11.02], [7.336, 4.866, 11.205], [8.496, 1.51, 9.315], [8.535, 5.996, 10.934], [5.458, 3.138, 15.094], [3.575, 0.718, 12.216], [4.254, 10.258, 11.15], [8.937, 6.76, 22.038], [2.659, 5.538, 14.895], [7.187, 9.512, 23.811], [5.44, 8.223, 23.432], [3.7, 0.224, 20.345], [1.942, 4.24, 21.848], [6.415, 8.086, 19.681], [3.691, 1.83, 23.87], [1.126, 6.34, 17.277], [7.191, 5.692, 20.205], [9.434, 9.313, 17.92], [8.944, 2.981, 23.436], [0.189, 0.396, 22.337], [5.445, 4.231, 21.851], [0.193, 1.83, 23.865], [6.313, 6.756, 17.367], [0.066, 0.259, 20.208], [5.351, 1.403, 18.653], [8.938, 8.224, 23.43], [8.865, 1.345, 19.506], [3.685, 9.514, 23.806], [7.189, 7.072, 23.858], [8.969, 4.248, 17.059], [6.76, 10.218, 15.334], [3.55, 5.706, 20.198], [2.045, 0.203, 14.548], [7.189, 5.64, 22.332], [6.238, 8.276, 16.112], [7.304, 0.093, 20.175], [10.273, 2.848, 19.488], [3.243, 2.268, 17.708], [1.498, 8.59, 16.392], [1.96, 9.811, 19.725], [3.686, 7.074, 23.858], [3.689, 4.269, 23.803], [1.544, 3.628, 19.925], [9.881, 7.7, 16.457], [0.185, 9.515, 23.802], [3.688, 5.643, 22.332], [5.396, 6.357, 19.007], [0.554, 5.421, 20.063], [7.193, 1.828, 23.872], [3.69, 0.396, 22.344], [0.191, 4.27, 23.799], [5.374, 9.792, 19.579], [5.443, 9.482, 21.853], [1.94, 6.762, 22.034], [5.444, 2.978, 23.438], [1.942, 1.51, 22.049], [9.931, 9.496, 15.238], [5.439, 6.756, 22.041], [4.549, 7.87, 15.173], [1.937, 9.486, 21.848], [8.942, 4.235, 21.848], [1.942, 2.982, 23.434], [5.442, 1.507, 22.056], [6.527, 1.038, 16.825], [7.542, 2.819, 19.916], [8.94, 1.51, 22.052], [7.191, 0.393, 22.345], [10.05, 3.462, 14.709], [8.049, 7.758, 15.506], [3.406, 2.77, 19.783], [1.938, 8.226, 23.427], [1.976, 2.374, 16.05], [2.922, 7.169, 15.999], [0.188, 5.645, 22.326], [7.194, 4.268, 23.806], [8.933, 9.485, 21.851], [5.494, 2.998, 19.954], [2.114, 6.715, 19.098], [0.19, 7.074, 23.854], [0.864, 0.201, 16.173], [2.069, 3.942, 18.041], [9.978, 6.016, 15.26], [8.296, 4.542, 14.974], [9.092, 6.796, 18.228], [8.806, 8.389, 19.616], [4.399, 2.907, 13.898], [5.544, 4.349, 18.636], [8.741, 4.716, 19.092], [10.294, 2.876, 11.584], [8.359, 10.002, 13.945], [0.8, 8.163, 19.596], [3.435, 8.43, 19.362], [6.955, 2.508, 15.31], [5.793, 9.666, 17.581], [8.295, 1.288, 17.636], [5.802, 4.726, 14.96], [4.315, 4.984, 13.27], [2.206, 0.585, 18.087], [2.238, 1.824, 13.235], [0.95, 4.454, 16.002], [3.682, 6.553, 17.698], [4.801, 2.362, 16.395]]}, "run_times": ["melt and quench of 2 cells with the learned potential PET-MAD, 64 runs (167 atoms): 2,022 to 11,481 s each on 4 vCPUs (AMD EPYC, Intel Xeon).", "r²SCAN relaxation, 128 runs (167 atoms): 419 to 11,751 s each on 16 vCPUs (AMD EPYC, Intel Xeon).", "HSE06 single point, 4 runs (167 atoms): 603 to 1,278 s each on 16 vCPUs (AMD EPYC, Intel Xeon)."]}